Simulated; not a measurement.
{"formula": "Ca2Rh3ZnGa4", "space_group": "P-4m2", "property": "electric field gradients and quadrupole couplings", "method": {"name": "r²SCAN", "program": "dft", "known_error": "In our tests on 74 crystals, 83 quadrupole couplings of various elements lay typically 10% from the measured ones, and within 25% four times in five, though small ones can be far off."}, "notes": ["The gradients are for atoms at rest. Vzz is the tensor's principal value of largest size. A coupling is the size of eQVzz/h, for the isotope's tabulated quadrupole moment Q (Stone, IAEA, INDC(NDS)-0833, 2021). A site's number counts its element's sites in the structure's order."], "caution": "Some of these results are doubtful; see the notes after them.", "values": {"sites": {"Ca": {"Vzz_1e21_V_per_m2": 1.81, "asymmetry": 0.2, "isotope": "43Ca", "quadrupole_coupling_size_MHz": 1.79, "highest_NQR_line_MHz": 0.381}, "Rh1": {"Vzz_1e21_V_per_m2": -2.17, "asymmetry": 0.0}, "Rh2": {"Vzz_1e21_V_per_m2": -3.54, "asymmetry": 0.06}, "Zn": {"Vzz_1e21_V_per_m2": 3.63, "asymmetry": 0.0, "isotope": "67Zn", "quadrupole_coupling_size_MHz": 10.7, "highest_NQR_line_MHz": 3.21}, "Ga1": {"Vzz_1e21_V_per_m2": -1.66, "asymmetry": 0.0, "Vzz_axis": "along c", "isotope": "69Ga", "quadrupole_coupling_size_MHz": 6.87, "highest_NQR_line_MHz": 3.44}, "Ga2": {"Vzz_1e21_V_per_m2": -2.34, "asymmetry": 0.0, "Vzz_axis": "along c", "isotope": "69Ga", "quadrupole_coupling_size_MHz": 9.68, "highest_NQR_line_MHz": 4.84}, "Ga3": {"Vzz_1e21_V_per_m2": 5.35, "asymmetry": 0.67, "Vzz_axis": "at right angles to c", "isotope": "69Ga", "quadrupole_coupling_size_MHz": 22.1, "highest_NQR_line_MHz": 11.9}}}, "structure": {"cell": {"a": 4.112, "c": 10.701}, "sites": [["Ca", "2g", 0, 0.5, 0.2561], ["Rh", "1a", 0, 0, 0], ["Rh", "2g", 0, 0.5, 0.6325], ["Zn", "1b", 0.5, 0.5, 0], ["Ga", "1c", 0.5, 0.5, 0.5], ["Ga", "1d", 0, 0, 0.5], ["Ga", "2g", 0, 0.5, 0.8638]], "relaxed_in": "r²SCAN", "starting_structure": "a calculated one from the Alexandria database"}, "ground_state": {"method": "r²SCAN", "program": "dft", "energy_above_hull_meV_per_atom": 57, "magnetic_order": "none"}, "notes_on_the_results": {"notes": ["By Löwdin's projections, Ga1's p orbital along the axis of Vzz holds 0.77 electrons, and the two across it 0.67 each on average; Ga2's p orbital along the axis of Vzz holds 0.78 electrons, and the two across it 0.67 each on average; Ga3's p orbital along the axis of Vzz holds 0.89 electrons, and the two across it 0.84 each on average. These counts move charge from anions to cations, so they compare only between sites with like neighbours, and to about 0.03 electron. In our tests an imbalance of under 0.2 electron followed the gradient poorly.", "At Ca, Rh1, Rh2 and Zn, a coarser mesh of k-points may change the gradient by up to a quarter, or by 0.04 × 10²¹ V/m² where it is small."]}, "run_times": {"this_property": ["r²SCAN single point with electric field gradients (10 atoms, 2,250 k-points): 30 s on 16 vCPUs (AMD EPYC).", "r²SCAN single point with electric field gradients (10 atoms, 968 k-points): 54 s on 4 vCPUs (AMD EPYC).", "r²SCAN single point (10 atoms, 486 k-points): 54 s on 4 vCPUs (AMD EPYC).", "Together these used 15 vCPU-minutes."]}}